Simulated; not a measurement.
{"formula": "Sr3CoRu2O9", "space_group": "P-3m1", "property": "Mössbauer parameters", "of": {"nucleus": "99Ru"}, "method": {"name": "r²SCAN", "program": "dft", "known_error": "In our tests its isomer shifts missed 11 measured ones by 0.06 mm/s on average, of a range of 1.9."}, "notes": ["The parameters are for atoms at rest. Velocities are for the γ ray of 89.4 keV. They are calculated without the U, on the structure and in the magnetic order that r²SCAN+U gave. The coupling is eQVzz, for the excited level's tabulated quadrupole moment Q of +231 mb (Stone, IAEA, INDC(NDS)-0833, 2021).", "The hyperfine field rests on the calculated magnetic order, leaves out its orbital and dipolar parts, which can be as large, and isn't given as a value. In our tests on two oxides, with parallel spins, it was 0.9 and 2.9 times the measured one.", "The isomer shift is against Ru metal, from the density at the nucleus by a straight line that is fitted to the measured shifts of 11 sites. Four of those are complex ions, which we calculated in salts of our own choice. We haven't compared this nucleus's calculated couplings with measured ones.", "The gradients are those of the magnetic state, whose order, uneven filling of the orbitals or slight distortion can give a site a gradient or an asymmetry that the structure's symmetry forbids.", "The gradient at Ru depends on how its open d shell is filled, which spin–orbit coupling, left out here, can change. In our tests on four salts of Fe with nearly degenerate d orbitals, the splittings were mostly 1.6 to 3 times too large.", "The remaining notes are on the crystal's structure and ground state.", "r²SCAN+U can choose the wrong magnetic order, or give one to a crystal that really has none."], "caution": "The crystal's structure or ground state is in some doubt; see the notes after the results.", "structure": {"cell": {"a": 5.566, "c": 6.826}, "sites": [["Sr", "1a", 0, 0, 0], ["Sr", "2d", "1/3", "2/3", 0.3393], ["Co", "1b", 0, 0, 0.5], ["Ru", "2d", "1/3", "2/3", 0.8303], ["O", "3e", 0.5, 0, 0], ["O", "6i", 0.171, 0.829, 0.6729]], "relaxed_in": "r²SCAN+U (U = 2.3 eV on Co)", "starting_structure": "a calculated one from the Alexandria database"}, "values": {"sites": {"Ru": {"isomer_shift_mm_per_s": 0.01, "quadrupole_coupling_mm_per_s": -0.07, "Vzz_1e21_V_per_m2": -0.86, "asymmetry": 0.58, "Vzz_axis": "at 48° to its shortest bond (to O)", "contact_hyperfine_field_T": null}}}, "ground_state": {"method": "r²SCAN+U", "program": "dft", "energy_above_hull_meV_per_atom": 0, "magnetic_order": "antiferromagnetic"}, "notes_on_the_results": {"notes": ["At Ru the calculation gives a contact hyperfine field of size 36.9 T.", "By Löwdin's projections, Ru's d orbitals hold 6.03 electrons, and dxy + dx²−y² − (dxz + dyz)/2 − dz² is −0.02, with z along the axis of Vzz. These counts move charge from anions to cations, so they compare only between sites with like neighbours, and to about 0.03 electron. A positive imbalance makes Vzz more positive, but uneven p orbitals, which aren't counted, often outweigh it.", "The remaining notes are on the crystal's structure and ground state.", "The electrons with a U may settle in several states, and this is the lowest that a search found in this cell.", "The crystal has moments on Ru, which has no U, and in our tests on such compounds the gap in r²SCAN+U was typically a third of HSE06's.", "The ground state leaves out spin–orbit coupling, which is strong on Ru, and can change or remove the moments, and with them the order and any gap."]}, "run_times": {"this_property": ["r²SCAN single point, 3 runs (30 atoms, spin-polarised): from 34 s (30 k-points) to 84 s (120 k-points) on 16 vCPUs (AMD EPYC), summing to 3.3 min.", "r²SCAN single point with electric field gradients (30 atoms, 120 k-points, spin-polarised): 2.2 min on 16 vCPUs (AMD EPYC).", "Together these used 88 vCPU-minutes."]}}